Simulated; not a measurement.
{"material": "Os(0001) on RhSi(001) (FeSi structure)", "family": "metal films on silicides and a germanide", "design": {"metal": "Os(0001)", "substrate": "RhSi(001)"}, "interface": "Os(0001) on RhSi(001) (FeSi structure)", "metal_structure": "hcp", "model": "A clean film on a clean face, at 0 K. It is strained to a common cell with at least six of its atoms to a layer, and never to a smaller one or a multiple of that, even where the two lattices match, so it usually meets the face at many different sites. The work of adhesion is the work to part them, or twice the metal's surface energy if that is less. The contact angle follows from it by the Young–Dupré equation.", "method": "r²SCAN+rVV10 with PAW at 450 eV, in the DFT code. The learned potential PET-MAD searched for the face's reconstruction and the film's placing, and DFT relaxed the lowest that it found, with the ceramic's lower half held and the film's outer layers rigid. There is no dipole correction. Each material's crystal and surface energy, and an insulator's band edges, were calculated once beforehand, and aren't among this design's timed runs.", "check_against_measurements": {"summary": "No measurement of wetting was found for these crystals, so the values are unchecked. On insulating oxides and halides, the same method's changes were 0.73 J/m² off, against 0.84 for predicting none.", "properties": {}}, "work_of_adhesion_J_per_m2": 4.16, "work_to_part_J_per_m2": 4.16, "work_to_part_before_sides_relax_J_per_m2": 4.76, "work_to_part_by_PET_MAD_J_per_m2": 3.44, "given_back_as_sides_relax_J_per_m2": {"film": 0.11, "ceramic": 0.49}, "contact_angle_degrees": 82, "metal_surface_energy_J_per_m2": 3.64, "ceramic_surface_energy_mean_of_both_faces_J_per_m2": 1.84, "first_layer_above_highest_ceramic_atom_angstrom": 1.94, "first_layer_to_nearest_ceramic_atom": {"Os–Rh": {"least_angstrom": 2.54, "mean_angstrom": 2.87, "film_atoms": 10, "film_atoms_near_the_least": 5, "near_means_within_angstrom": 0.35}, "Os–Si": {"least_angstrom": 2.37, "mean_angstrom": 2.49, "film_atoms": 10, "film_atoms_near_the_least": 9, "near_means_within_angstrom": 0.35}}, "in_the_top_angstrom_of_a_cell_of_the_bare_face": "2 Rh and 2 Si", "area_angstrom2": 65.5, "film_principal_strains": [0.0268, -0.012], "angle_as_laid_between_film_shortest_in_plane_bond_and_face_shortest_repeat_degrees": 0.0, "k_mesh": [5, 2, 1], "crystals": ["RhSi is indexed in P213, with a = 4.672 Å, as DFT relaxed it. It started from the Materials Project's entry mp-1483, which PET-MAD relaxed first."], "structure_relaxed_by_PET_MAD": {"cell_angstrom": [[4.672, 0.0, 0.0], [0.0, 14.017, 0.0], [0.0, 0.0, 27.293]], "elements": ["Rh", "Rh", "Rh", "Si", "Si", "Si", "Si", "Si", "Si", "Rh", "Rh", "Rh", "Rh", "Rh", "Rh", "Si", "Si", "Si", "Si", "Si", "Si", "Rh", "Rh", "Rh", "Rh", "Rh", "Rh", "Si", "Si", "Si", "Si", "Si", "Si", "Rh", "Rh", "Rh", "Rh", "Rh", "Rh", "Si", "Si", "Si", "Si", "Si", "Si", "Rh", "Rh", "Rh", "Os", "Os", "Os", "Os", "Os", "Os", "Os", "Os", "Os", "Os", "Os", "Os", "Os", "Os", "Os", "Os", "Os", "Os", "Os", "Os", "Os", "Os", "Os", "Os", "Os", "Os", "Os", "Os", "Os", "Os", "Os", "Os", "Os", "Os", "Os", "Os", "Os", "Os", "Os", "Os"], "positions_angstrom": [[0.8, 0.719, 5.5], [0.8, 5.392, 5.5], [0.8, 10.064, 5.5], [1.581, 2.99, 5.532], [1.581, 7.663, 5.532], [1.581, 12.335, 5.532], [3.127, 0.755, 6.176], [3.127, 5.428, 6.176], [3.127, 10.1, 6.176], [3.933, 3.064, 6.316], [3.933, 7.736, 6.316], [3.933, 12.408, 6.316], [1.633, 3.95, 7.76], [1.633, 8.623, 7.76], [1.633, 13.295, 7.76], [0.742, 1.603, 7.733], [0.742, 6.275, 7.733], [0.742, 10.948, 7.733], [3.935, 3.935, 8.598], [3.935, 8.608, 8.598], [3.935, 13.28, 8.598], [3.05, 1.622, 8.622], [3.05, 6.295, 8.622], [3.05, 10.967, 8.622], [0.702, 0.704, 10.043], [0.742, 5.384, 10.058], [0.741, 10.066, 10.049], [1.565, 3.029, 10.144], [1.667, 7.774, 10.133], [1.565, 12.424, 10.216], [2.988, 0.686, 10.849], [3.078, 5.316, 10.862], [3.061, 10.029, 10.826], [3.929, 3.036, 10.971], [4.039, 7.702, 10.966], [3.901, 12.43, 10.969], [1.566, 3.907, 12.443], [1.867, 8.602, 12.554], [1.63, 13.272, 12.655], [1.574, 1.755, 13.348], [0.85, 6.214, 12.446], [1.831, 10.935, 13.311], [3.899, 3.685, 13.329], [4.27, 8.126, 13.401], [4.009, 12.698, 13.318], [3.889, 1.053, 13.012], [3.157, 6.093, 13.121], [4.201, 10.384, 12.861], [5.337, 6.39, 15.252], [7.66, 4.953, 15.407], [5.362, 9.212, 15.292], [7.637, 7.779, 15.39], [5.37, 12.019, 15.276], [7.724, 10.602, 15.388], [5.354, 14.778, 15.364], [7.682, 13.472, 15.329], [5.386, 17.615, 15.304], [7.71, 16.207, 15.353], [6.079, 7.784, 17.459], [8.456, 6.384, 17.45], [6.099, 10.601, 17.471], [8.455, 9.186, 17.466], [6.11, 13.377, 17.473], [8.452, 12.015, 17.444], [6.108, 16.202, 17.454], [8.447, 14.805, 17.481], [6.085, 4.993, 17.465], [8.462, 17.592, 17.475], [5.335, 6.388, 19.637], [7.672, 4.986, 19.637], [5.335, 9.191, 19.637], [7.672, 7.789, 19.637], [5.335, 11.995, 19.637], [7.672, 10.593, 19.637], [5.335, 14.798, 19.637], [7.672, 13.396, 19.637], [5.335, 17.602, 19.637], [7.672, 16.2, 19.637], [6.114, 7.789, 21.792], [8.45, 6.388, 21.792], [6.114, 10.593, 21.792], [8.45, 9.191, 21.792], [6.114, 13.396, 21.792], [8.45, 11.995, 21.792], [6.114, 16.2, 21.792], [8.45, 14.798, 21.792], [6.114, 4.986, 21.792], [8.45, 17.602, 21.792]]}, "structure_relaxed_by_DFT": {"cell_angstrom": [[4.672, 0.0, 0.0], [0.0, 14.017, 0.0], [0.0, 0.0, 27.293]], "elements": ["Rh", "Rh", "Rh", "Si", "Si", "Si", "Si", "Si", "Si", "Rh", "Rh", "Rh", "Rh", "Rh", "Rh", "Si", "Si", "Si", "Si", "Si", "Si", "Rh", "Rh", "Rh", "Rh", "Rh", "Rh", "Si", "Si", "Si", "Si", "Si", "Si", "Rh", "Rh", "Rh", "Rh", "Rh", "Rh", "Si", "Si", "Si", "Si", "Si", "Si", "Rh", "Rh", "Rh", "Os", "Os", "Os", "Os", "Os", "Os", "Os", "Os", "Os", "Os", "Os", "Os", "Os", "Os", "Os", "Os", "Os", "Os", "Os", "Os", "Os", "Os", "Os", "Os", "Os", "Os", "Os", "Os", "Os", "Os", "Os", "Os", "Os", "Os", "Os", "Os", "Os", "Os", "Os", "Os"], "positions_angstrom": [[0.8, 0.719, 5.5], [0.8, 5.392, 5.5], [0.8, 10.064, 5.5], [1.581, 2.99, 5.532], [1.581, 7.663, 5.532], [1.581, 12.335, 5.532], [3.127, 0.755, 6.176], [3.127, 5.428, 6.176], [3.127, 10.1, 6.176], [3.933, 3.064, 6.316], [3.933, 7.736, 6.316], [3.933, 12.408, 6.316], [1.633, 3.95, 7.76], [1.633, 8.623, 7.76], [1.633, 13.295, 7.76], [0.742, 1.603, 7.733], [0.742, 6.275, 7.733], [0.742, 10.948, 7.733], [3.935, 3.935, 8.598], [3.935, 8.608, 8.598], [3.935, 13.28, 8.598], [3.05, 1.622, 8.622], [3.05, 6.295, 8.622], [3.05, 10.967, 8.622], [0.682, 0.719, 10.032], [0.72, 5.378, 10.054], [0.728, 10.062, 10.042], [1.558, 3.03, 10.128], [1.646, 7.775, 10.138], [1.545, 12.425, 10.19], [2.972, 0.68, 10.836], [3.072, 5.315, 10.866], [3.057, 10.026, 10.832], [3.922, 3.02, 10.968], [4.016, 7.682, 10.959], [3.893, 12.428, 10.946], [1.602, 3.893, 12.402], [1.895, 8.63, 12.542], [1.638, 13.278, 12.591], [1.596, 1.74, 13.327], [0.769, 6.148, 12.451], [1.889, 10.947, 13.286], [3.925, 3.73, 13.3], [4.276, 8.147, 13.359], [4.021, 12.695, 13.298], [3.918, 1.013, 12.973], [3.068, 6.13, 13.131], [4.278, 10.397, 12.84], [5.405, 6.384, 15.239], [7.718, 4.96, 15.385], [5.408, 9.186, 15.259], [7.698, 7.752, 15.368], [5.414, 12.016, 15.246], [7.77, 10.577, 15.341], [5.384, 14.744, 15.327], [7.725, 13.481, 15.308], [5.429, 17.624, 15.261], [7.77, 16.185, 15.305], [6.142, 7.782, 17.434], [8.508, 6.376, 17.433], [6.144, 10.588, 17.424], [8.5, 9.181, 17.433], [6.16, 13.366, 17.44], [8.497, 11.994, 17.412], [6.158, 16.191, 17.414], [8.496, 14.807, 17.45], [6.142, 4.98, 17.427], [8.503, 17.58, 17.434], [5.386, 6.379, 19.557], [7.722, 4.977, 19.557], [5.386, 9.182, 19.557], [7.722, 7.781, 19.557], [5.386, 11.986, 19.557], [7.722, 10.584, 19.557], [5.386, 14.789, 19.557], [7.722, 13.388, 19.557], [5.386, 17.593, 19.557], [7.722, 16.191, 19.557], [6.165, 7.781, 21.712], [8.501, 6.379, 21.712], [6.165, 10.584, 21.712], [8.501, 9.182, 21.712], [6.165, 13.388, 21.712], [8.501, 11.986, 21.712], [6.165, 16.191, 21.712], [8.501, 14.79, 21.712], [6.165, 4.977, 21.712], [8.501, 17.593, 21.712]]}, "notes_on_the_results": {"warnings": ["Relaxed from where they part, the two sides would give 4.30 J/m². The work to part is less, since a side lies lower when it's relaxed as it was first made.", "The ceramic itself would cleave for less than the work of adhesion, at 3.67 J/m²."]}, "run_times": ["search of a film's placings with PET-MAD (88 atoms): 75 s on 16 vCPUs (AMD EPYC).", "r²SCAN+rVV10 relaxation of a slab, 5 runs (40 to 88 atoms): 55 to 655 s each on 16 vCPUs (AMD EPYC, Intel Xeon)."]}